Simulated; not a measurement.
{"formula": "Si2H6S", "space_group": "Pbcn", "property": "refractive index and optical absorption", "method": {"name": "r²SCAN+rVV10 by independent particles, moved to HSE06's gap, without excitons, local fields, phonons or spin–orbit coupling", "program": "dft", "known_error": "In our tests on three crystals of molecules or rare-gas atoms the refractive index was 6 to 9% too high, partly because their relaxed cells are denser than the measured ones."}, "notes": ["The onsets rest on HSE06's gap, which is too narrow in such crystals, and leave out excitons, which lower a real edge and so take back much of that error, or reverse it. In our two tests, that gap lay 0.3 and 0.4 eV above the measured edge of absorption.", "The remaining notes are on the crystal's structure and ground state.", "In a crystal of molecules, the gap in r²SCAN+rVV10 was typically 35 to 45% narrower than by G₀W₀ in our tests."], "structure": {"cell": {"a": 7.829, "b": 14.474, "c": 8.618}, "sites": [["Si", "8d", 0.0773, 0.2178, 0.0095], ["Si", "8d", 0.2428, 0.4715, 0.4017], ["H", "8d", 0.0904, 0.1701, 0.4977], ["H", "8d", 0.0765, 0.0042, 0.8715], ["H", "8d", 0.0752, 0.2947, 0.1221], ["H", "8d", 0.1416, 0.4469, 0.9487], ["H", "8d", 0.1277, 0.2492, 0.8523], ["H", "8d", 0.1682, 0.4265, 0.2628], ["S", "8d", 0.2325, 0.377, 0.5946]], "relaxed_in": "r²SCAN+rVV10", "starting_structure": "a measured one from the Crystallography Open Database"}, "values": {"refractive_index_at_long_wavelengths": 1.77, "electronic_permittivity": 3.12, "refractive_index_at_589_nm": 1.8, "refractive_index_at_589_nm_by_polarisation": {"along a": 1.78, "along b": 1.83, "along c": 1.79}, "birefringence_at_long_wavelengths": 0.05, "birefringence_at_589_nm": 0.055, "abbe_number": 32, "onset_of_direct_absorption_at_1_per_μm_eV": 5.66, "onset_above_band_gap_eV": 0.05, "onset_of_direct_absorption_at_10_per_μm_eV": 5.88, "direct_absorption_at_589_nm_per_μm": 0, "efficiency_of_an_ideal_solar_cell_0.5_μm_thick_by_direct_absorption_percent": 0.0}, "ground_state": {"method": "r²SCAN+rVV10", "program": "dft", "energy_above_hull_meV_per_atom": 0, "magnetic_order": "none"}, "notes_on_the_results": {"notes": ["Every transition is moved up by 0.71 eV, which makes the least direct gap 5.61 eV, as in HSE06. That is also its band gap.", "The transition across r²SCAN+rVV10's least direct gap, at Γ, is weak: its Kane energy 2|p|²/m is 0.89 eV, as a mean over polarisations (2.7 along a, 0.00 along b and 0.00 along c). The first transition at that point whose mean Kane energy is 1 eV or more lies 0.08 eV higher.", "The polarisations' onsets lie close together: their spread, from where one reaches 1 per μm to where all do, is 0.08 eV.", "Up to 13 eV, the mean ε₂, smoothed by 0.1 eV, has peaks of 1.8 at 6.2 eV and 7.7 at 9.0 eV.", "The remaining notes are on the crystal's structure and ground state.", "Its volume ends 6% smaller than in the measured structure from which it began. The calculation leaves out thermal and zero-point expansion."]}, "run_times": {"this_property": ["HSE06 single point with band energies (72 atoms, 8 k-points, bands at 4 k-points): 26 s on 32 vCPUs (AMD EPYC).", "r²SCAN+rVV10 single point with independent-particle optics (72 atoms, 18 k-points, 290 bands, k·p interpolation between the k-points): 60 s on 16 vCPUs (AMD EPYC).", "r²SCAN+rVV10 single point with independent-particle optics (72 atoms, 18 k-points, 1 k-point for the optics, 133 empty bands): 29 s on 16 vCPUs (AMD EPYC).", "Together these used 38 vCPU-minutes."]}}